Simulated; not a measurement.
{"material": "amorphous Ge₃₄As₂₆Se₃₁Te₉", "family": "infrared chalcogenide glasses", "design": {"base": "Ge", "second": "Se", "second_percent": 31, "third": "As", "third_percent": 26, "fourth": "Te", "fourth_percent": 9}, "nominal_atomic_percent": {"As": 26.0, "Ge": 34.0, "Se": 31.0, "Te": 9.0}, "method": "One cell of this glass, which learned potentials quenched from the melt and DFT then relaxed. One cell's values scatter about the glass's. The melts were cooled under a load, which was chosen to bring six trial glasses near their measured densities. So fast a quench leaves more disorder than a real glass has, and the composition may really crystallise or unmix. VASP then calculated the cells in r²SCAN+rVV10 at one k-point, without spin. A cell counts as relaxed if no force is over 0.15 eV/Å. A learned potential proposes how the ions follow a strain or a field, and directions in which it slides are pinned. That can leave one cell's modulus a fifth too high. The moduli are Voigt's averages, an upper bound. Neighbours are counted within 0.4 Å of the sum of their covalent radii but not across four-membered rings, and their means are over the atoms. The mean bond length averages each kind of bond's median. The formation energy is from the elements' crystals and molecules, whose runs had their own cutoff and k-meshes, with no correction. The electrons' responses are plain r²SCAN's. The spectrum is of independent electrons on a finer mesh, with the empty bands raised by HSE06's shift. Tauc's line is fitted where α is 100,000 to 400,000 per cm. The index is at 1550 nm, from that spectrum alone. The index leaves out the defects' absorption, below the Tauc gap or under 0.25 eV in r²SCAN. A nearly gapless cell's index can be a fifth from the others'.", "check_against_measurements": {"summary": "Against measurements on chalcogenide films and glasses, this method's mean error, and its root-mean-square error in a change, were: density 3% low and 4% (32 cases, and 1 with no value); Young's modulus 14% low and 20% (32 cases); index 7% high and 11% (18 cases); dielectric constant κ 4% high and 24% (8 cases, and 2 with no value); Tauc gap 22% low and 29% (27 cases). Over amorphous materials of all sorts, they were 1% high and 2% for 50 bond lengths, and 1% high and 13% for 53 coordination numbers. Between like materials the Tauc gap did no better than predicting no change. There were too few cases to judge dielectric constant κ. No formation energy or thermal conductivity was compared.", "properties": {"density": {"bar": "met", "least_change_taken_as_resolved": "10%"}, "Young's modulus": {"bar": "missed, with an error in a change of 20%, against a bar of 13% and 44% for predicting no change", "least_change_taken_as_resolved": "22%"}, "refractive index": {"bar": "missed, with an error in a change of 11%, against a bar of 3.5% and 22% for predicting no change", "least_change_taken_as_resolved": "13%"}, "mean bond length": {"bar": "missed, with an error in a change of 2.7% among films, against a bar of 2% and 22% for predicting no change", "least_change_taken_as_resolved": "4%"}, "mean coordination number": {"bar": "missed, with an error in a change of 13% (15% among films), against a bar of 10% and 69% for predicting no change", "least_change_taken_as_resolved": "17%"}}, "failed": {"Tauc gap, between like materials": "an error in a change of 29%, against a bar of 9% and 24% for predicting no change"}}, "atoms_in_the_cell": {"As": 26, "Ge": 34, "Se": 31, "Te": 9}, "density_g_per_cm3": 4.938, "youngs_modulus_gpa": 31.635, "mean_coordination": 2.92, "mean_bond_length_angstrom": 2.479, "formation_energy_ev_per_atom": -0.038, "static_dielectric_constant": 17.306, "refractive_index": 3.686, "tauc_gap_ev": 0.82, "bulk_modulus_gpa": 24.09, "shear_modulus_gpa": 12.346, "electronic_dielectric_constant": 11.421, "hse06_gap_between_levels_at_gamma_ev": 0.923, "failures": [], "structure_from_the_learned_potential": {"cubic_cell_side_angstrom": 13.932, "positions_angstrom": {"As": [[5.836, 2.219, 2.057], [6.822, 3.881, 8.8], [13.357, 10.257, 10.532], [7.066, 0.193, 9.178], [1.33, 1.384, 12.141], [7.756, 3.836, 1.974], [3.391, 13.742, 0.527], [2.019, 1.884, 0.513], [8.991, 2.749, 11.907], [12.033, 10.167, 8.416], [0.13, 10.213, 6.896], [7.59, 6.117, 9.485], [13.635, 13.523, 12.724], [13.555, 13.931, 8.565], [3.4, 5.827, 5.907], [3.392, 10.876, 9.409], [4.651, 10.558, 0.893], [6.876, 0.789, 3.784], [11.115, 10.665, 13.626], [5.68, 0.707, 0.095], [5.211, 1.361, 5.694], [4.944, 2.208, 12.122], [5.634, 12.609, 3.681], [1.909, 7.969, 2.322], [0.75, 12.612, 6.783], [2.957, 1.351, 4.557]], "Ge": [[11.465, 3.726, 6.056], [8.583, 11.878, 11.306], [13.227, 2.704, 12.074], [3.488, 13.498, 3.014], [1.26, 9.656, 8.992], [12.38, 11.247, 1.748], [1.165, 7.0, 11.251], [5.987, 9.651, 10.126], [12.573, 13.077, 4.773], [6.972, 2.189, 10.637], [13.887, 7.729, 0.726], [9.386, 8.551, 2.956], [7.991, 8.49, 13.364], [3.701, 3.215, 3.141], [11.614, 5.494, 10.065], [11.506, 12.576, 8.145], [6.511, 9.375, 6.475], [3.774, 2.638, 7.405], [12.642, 7.072, 2.831], [6.247, 9.475, 2.558], [0.203, 12.56, 10.533], [9.324, 4.975, 10.825], [11.148, 3.629, 3.478], [0.71, 5.363, 0.286], [2.428, 10.375, 2.063], [13.564, 2.885, 3.084], [1.599, 4.343, 2.413], [7.691, 4.147, 13.471], [3.056, 12.652, 7.677], [4.997, 12.808, 6.079], [7.84, 2.964, 6.563], [8.892, 6.551, 7.384], [4.087, 8.517, 13.491], [1.766, 6.167, 4.073]], "Se": [[2.555, 12.346, 11.097], [2.169, 11.716, 3.967], [5.02, 4.709, 4.485], [7.142, 7.447, 1.687], [0.672, 11.251, 0.686], [3.772, 6.885, 1.314], [11.419, 13.262, 2.554], [8.237, 5.169, 5.588], [2.037, 5.027, 12.224], [1.618, 7.278, 8.938], [5.073, 8.948, 4.607], [3.23, 0.826, 8.907], [5.387, 8.164, 8.149], [8.189, 10.739, 3.033], [2.005, 8.962, 12.388], [10.492, 12.85, 6.05], [9.058, 6.092, 12.998], [12.607, 4.103, 13.864], [4.518, 4.372, 8.888], [9.967, 2.612, 7.697], [6.341, 12.766, 11.039], [10.451, 8.552, 0.542], [6.819, 11.68, 7.165], [11.668, 0.896, 12.323], [5.401, 4.433, 12.864], [1.945, 3.99, 6.558], [13.522, 6.303, 4.973], [8.802, 8.726, 6.358], [10.628, 5.796, 2.537], [5.622, 7.715, 11.898], [0.203, 0.925, 1.768]], "Te": [[13.207, 3.567, 9.612], [8.893, 9.532, 10.324], [12.519, 7.3, 11.679], [8.919, 12.103, 13.856], [11.475, 6.602, 7.737], [9.721, 13.797, 9.805], [9.688, 2.078, 1.892], [12.134, 9.584, 3.756], [13.366, 1.783, 5.516]]}}, "structure_relaxed_by_dft": {"cubic_cell_side_angstrom": 13.916, "positions_angstrom": {"As": [[5.833, 2.182, 2.122], [6.711, 3.838, 8.717], [13.028, 10.285, 10.263], [6.919, 0.169, 9.238], [1.275, 1.292, 12.027], [7.721, 3.857, 2.083], [3.466, 13.663, 0.473], [2.116, 1.817, 0.362], [8.889, 2.755, 11.929], [11.94, 10.366, 8.027], [0.188, 10.302, 6.739], [7.545, 6.0, 9.467], [13.544, 13.427, 12.628], [13.608, 0.089, 8.442], [3.235, 5.974, 5.986], [3.297, 10.762, 9.474], [4.68, 10.493, 0.866], [6.834, 0.497, 3.698], [11.2, 10.637, 13.571], [5.762, 0.73, 0.099], [5.481, 1.2, 5.669], [4.89, 2.247, 12.155], [5.434, 12.367, 3.527], [1.978, 7.931, 2.289], [0.908, 12.672, 6.729], [3.117, 1.27, 4.741]], "Ge": [[11.733, 3.776, 6.268], [8.701, 11.86, 11.24], [13.178, 2.666, 12.122], [3.371, 13.495, 2.986], [1.118, 9.633, 8.94], [12.47, 11.262, 1.704], [1.131, 6.948, 11.254], [5.976, 9.619, 10.088], [12.453, 13.07, 4.744], [6.883, 2.243, 10.615], [0.017, 7.746, 0.715], [9.368, 8.523, 3.065], [8.046, 8.477, 13.394], [3.711, 3.155, 3.285], [11.608, 5.527, 10.113], [11.441, 12.808, 7.93], [6.458, 9.302, 6.452], [3.602, 2.776, 7.163], [12.619, 7.142, 2.813], [6.209, 9.388, 2.578], [0.081, 12.53, 10.385], [9.305, 4.945, 10.826], [11.227, 3.725, 3.621], [0.772, 5.348, 0.33], [2.46, 10.349, 2.03], [13.554, 2.843, 2.974], [1.622, 4.275, 2.438], [7.638, 4.159, 13.545], [3.206, 12.571, 7.692], [5.07, 12.67, 5.979], [8.075, 2.815, 6.589], [8.876, 6.477, 7.395], [4.064, 8.474, 13.401], [1.724, 6.143, 4.061]], "Se": [[2.398, 12.261, 11.097], [2.003, 11.703, 3.903], [4.904, 4.668, 4.701], [7.22, 7.371, 1.793], [0.761, 11.276, 0.586], [3.788, 6.813, 1.231], [11.478, 13.28, 2.478], [8.311, 5.042, 5.616], [2.025, 4.956, 12.193], [1.456, 7.232, 8.926], [4.977, 8.896, 4.604], [3.621, 0.75, 8.817], [5.319, 8.13, 8.138], [8.112, 10.684, 3.106], [1.911, 8.909, 12.417], [10.309, 13.301, 5.927], [9.065, 6.066, 13.026], [12.634, 4.061, 0.023], [4.413, 4.401, 8.818], [10.074, 2.777, 7.98], [6.41, 12.726, 11.159], [10.412, 8.6, 0.596], [6.931, 11.575, 7.022], [11.598, 0.901, 12.476], [5.33, 4.436, 12.985], [1.666, 4.411, 6.871], [13.473, 6.383, 4.962], [8.726, 8.615, 6.286], [10.657, 5.796, 2.483], [5.513, 7.651, 11.732], [0.36, 0.884, 1.725]], "Te": [[13.209, 3.59, 9.665], [8.988, 9.448, 10.375], [12.503, 7.241, 11.842], [9.096, 12.172, 13.774], [11.401, 6.836, 7.903], [9.708, 13.866, 9.747], [9.714, 2.192, 2.028], [12.108, 9.668, 3.747], [13.496, 1.792, 5.428]]}}, "run_times": ["melt and quench on a learned NEP in LAMMPS, and an anneal on PET-MAD-S 1.6, 6 runs (100 atoms): 1,273 to 1,375 s each on 4 vCPUs (AMD EPYC, Intel Xeon).", "r²SCAN+rVV10 relaxation in VASP, 6 runs (100 atoms): 599 to 1,976 s each on 16 vCPUs (AMD EPYC).", "r²SCAN response to a field in VASP, 4 runs (100 atoms): 1,107 to 2,864 s each on 16 vCPUs (AMD EPYC, Intel Xeon).", "r²SCAN+rVV10 force constants in VASP, 4 runs (100 atoms): 442 to 902 s each on 16 vCPUs (AMD EPYC, Intel Xeon).", "r²SCAN+rVV10 elastic constants in VASP, 6 runs (100 atoms): 671 to 1,324 s each on 16 vCPUs (AMD EPYC, Intel Xeon).", "HSE06 levels in VASP, 4 runs (100 atoms): 121 to 235 s each on 16 vCPUs (AMD EPYC, Intel Xeon).", "r²SCAN optical spectrum in VASP, 4 runs (100 atoms): 538 to 773 s each on 16 vCPUs (AMD EPYC)."]}